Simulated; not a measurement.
{"formula": "BaZnMnSe3", "space_group": "Cmcm", "property": "band gap and magnetic moments under pressure", "method": {"name": "r²SCAN+rVV10, from cells of slightly less and more volume with the shape and atoms relaxed, at 0 K", "program": "dft", "known_error": "In our tests of r²SCAN on nine mostly stiff crystals without moments, the gap's dE/d ln V was on average 1.0 eV from the measured one and its dE/dP 7 meV per GPa, though a soft crystal's error per GPa can be many times that, and those tests say nothing of a magnet's slopes."}, "notes": ["The remaining notes are on the crystal's structure and ground state.", "Without a U, the gap in r²SCAN+rVV10 of a compound with moments on an open d shell can be several times too narrow.", "r²SCAN+rVV10 can choose the wrong magnetic order, or give one to a crystal that really has none."], "structure": {"cell": {"a": 4.112, "b": 13.949, "c": 10.289}, "sites": [["Ba", "4c", 0, 0.2488, 0.25], ["Zn", "4c", 0, 0.5322, 0.25], ["Mn", "4a", 0, 0, 0], ["Se", "4c", 0, 0.9322, 0.25], ["Se", "8f", 0, 0.371, 0.5547]], "relaxed_in": "r²SCAN+rVV10", "starting_structure": "a calculated one from the Open Quantum Materials Database"}, "values": {"gap_slope_with_pressure_meV_per_GPa": -40.8, "gap_slope_with_log_volume_eV": 1.91, "least_direct_gap_slope_with_log_volume_eV": 1.91, "log_moment_slope_with_log_volume": 0.08, "hydrostatic_bulk_modulus_GPa": 46.8}, "ground_state": {"method": "r²SCAN+rVV10", "program": "dft", "energy_above_hull_meV_per_atom": 48, "band_gap_eV": 1.61, "magnetic_order": "antiferromagnetic"}, "notes_on_the_results": {"notes": ["With 2% less and more volume (steps of 0.02 in ln V), and the shape and atoms relaxed, in the same magnetic order, the pressure changes by +0.98 and −0.89 GPa, which is a bulk modulus of 46.8 GPa. Each 1% of volume changes a by 0.23%, b by 0.37% and c by 0.40%.", "The r²SCAN+rVV10 gap changes by −39 meV when squeezed and by +38 meV when stretched, so dE/d ln V is 1.91 eV and dE/dP is −40.8 meV per GPa.", "The gap stays direct, so the least direct gap has nearly the same slope.", "The integral of the spin density's size, which is 0.81 μB per atom, changes by −0.17% when squeezed and by +0.16% when stretched, so d ln m/d ln V is 0.08."]}, "run_times": {"this_property": ["r²SCAN+rVV10 relaxation in a fixed cell, 6 runs (24 atoms, 72 k-points, spin-polarised): from 41 s (3 steps) to 68 s (4 steps) on 16 vCPUs (AMD EPYC), summing to 4.9 min.", "r²SCAN+rVV10 single point with band energies, 3 runs (24 atoms, 72 k-points, spin-polarised): from 26 s (bands at 24 k-points) to 42 s (bands at 50 k-points) on 16 vCPUs (AMD EPYC), summing to 98 s.", "Together these used 1.8 vCPU-hours."]}}